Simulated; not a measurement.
{"formula": "WSeS", "space_group": "P-6m2", "property": "electronic permittivity and Born charges", "method": {"name": "HSE06 perturbation theory, with the ions held, on the structure from r²SCAN+rVV10", "program": "dft", "known_error": "In our tests of HSE06 on 19 crystals without moments, the electronic permittivity was typically 2% from the measured one, and at worst 35% too low."}, "notes": ["The indices and the reflectance, at normal incidence, hold well below the gap and above the vibrations, and the polarisability is by Clausius and Mossotti's relation. A single permittivity is a mean over directions, and the single index and the reflectance follow from the mean electronic permittivity. The principal indices are listed lowest first, and the birefringence is their spread.", "Tensors have x along a and y in the plane of a and b, and a Born tensor is that of the atom at its site's listed position, with a row for each direction of the field. An element's sites are numbered in the structure's order.", "The structure's stability wasn't tested in HSE06.", "The values leave out spin–orbit coupling.", "The remaining notes are on the crystal's structure and ground state.", "With spin–orbit coupling a gap in r²SCAN+rVV10 is usually too narrow, so it needn't be nearer the real one than the gap without."], "caution": "Some of these results are doubtful; see the notes after them.", "structure": {"cell": {"a": 3.232, "c": 12.826}, "sites": [["W", "1a", 0, 0, 0], ["W", "1d", "1/3", "2/3", 0.5], ["Se", "2g", 0, 0, 0.3682], ["S", "2h", "1/3", "2/3", 0.1203]], "relaxed_in": "r²SCAN+rVV10", "starting_structure": "a calculated one from the Alexandria database"}, "values": {"electronic_permittivity": 10.9, "refractive_index": 3.3, "principal_refractive_indices": [2.38, 3.678, 3.678], "birefringence": 1.298, "reflectance_below_the_gap": 0.286, "electronic_polarisability_Å3_per_formula_unit": 10.6, "electronic_permittivity_tensor": [[13.5, 0, 0], [0, 13.5, 0], [0, 0, 5.66]], "born_charges_e": [{"site": "W1", "mean": -0.45, "tensor": [[-0.49, 0, 0], [0, -0.49, 0], [0, 0, -0.39]]}, {"site": "W2", "mean": -1.02, "tensor": [[-1.28, 0, 0], [0, -1.28, 0], [0, 0, -0.51]]}, {"site": "Se", "mean": 0.5, "tensor": [[0.64, 0, 0], [0, 0.64, 0], [0, 0, 0.22]]}, {"site": "S", "mean": 0.24, "tensor": [[0.24, 0, 0], [0, 0.24, 0], [0, 0, 0.23]]}]}, "ground_state": {"method": "r²SCAN+rVV10", "program": "dft", "energy_above_hull_meV_per_atom": 13, "magnetic_order": "none"}, "notes_on_the_results": {"notes": ["Where the gap without exact exchange is narrow or closed, as it is here, HSE06's electronic permittivity can be far off.", "The remaining notes are on the crystal's structure and ground state.", "The crystal's relaxation began in space group P3m1 with 6 atoms in the primitive cell, and ended within 0.03 Å of the higher symmetry of space group P-6m2.", "At its size, the gap in r²SCAN+rVV10 is typically 20 to 40% too narrow, by our tests, and can be under half the real one."]}, "run_times": {"this_property": ["HSE06 single point (6 atoms, 98 k-points): 14 s on 16 vCPUs (AMD EPYC).", "HSE06 DFPT permittivity and Born charges with their ground state (6 atoms, 98 k-points, 128-point k-mesh for the field's response in a reduced basis, 16-point k-mesh for the exact exchange in that response): 6.8 min on 32 vCPUs (AMD EPYC).", "Together these used 3.7 vCPU-hours."]}}